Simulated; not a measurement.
{"title": "H* + H* → H₂(g), at two neighbouring rebonded atoms at a step's foot (Si–H and Si–H) on H-covered Si(001)-2×1 with rebonded SB steps", "sort": "recombinative desorption", "process": "epitaxy on Si from the vapour, or its doping, pretreatment or contamination", "equation": "H* + H* → H₂(g)", "surface": "H-covered Si(001)-2×1 with rebonded SB steps: a strip of the top layer, three dimers long, that repeats every eight surface spacings. The steps cross its dimer rows, and the lower terrace's first atoms are bonded to their edges. Each dangling bond bears H. The site is two neighbouring rebonded atoms at a step's foot (Si and Si), which each bear H. In the equation, * marks a group on the surface.", "series": [{"series": "recombinative desorption, as the face changes (reaction: H* + H* → H₂(g); crystal: Si; cover of the other sites: H)", "what_changes": "the face", "here": "(001)-2×1 with rebonded SB steps, at two neighbouring rebonded atoms at a step's foot (Si–H and Si–H)"}, {"series": "recombinative desorption, as the cover of the other sites changes (reaction: H* + H* → H₂(g); crystal: Si; face: (001)-2×1 with rebonded SB steps; at two neighbouring rebonded atoms at a step's foot (Si–H and Si–H))", "what_changes": "the cover of the other sites", "here": "H"}, {"series": "recombinative desorption, as the reaction changes (crystal: Si; face: (001)-2×1 with rebonded SB steps; cover of the other sites: H; site: two neighbouring rebonded atoms at a step's foot)", "what_changes": "the reaction", "here": "H* + H* → H₂(g), at two neighbouring rebonded atoms at a step's foot (Si–H and Si–H)"}, {"series": "recombinative desorption, as the site changes (reaction: H* + H* → H₂(g); crystal: Si; face: (001)-2×1 with rebonded SB steps; cover of the other sites: H)", "what_changes": "the site", "here": "at two neighbouring rebonded atoms at a step's foot (Si–H and Si–H)"}, {"series": "recombinative desorption, as the site's atoms change (reaction: H* + H* → H₂(g); crystal: Si; face: (001)-2×1 with rebonded SB steps; cover of the other sites: H; site: two neighbouring rebonded atoms at a step's foot)", "what_changes": "the site's atoms", "here": "at two neighbouring rebonded atoms at a step's foot (Si–H and Si–H)"}], "method": {"slab": "The slab has 7 atomic layers, and was built at the bulk's r²SCAN+rVV10 lattice constants. Its lowest two layers are held, as is the underside's ending of H. The top's reconstruction and cover were chosen, and weren't tested against others. For this record DFT relaxed all but the 128 held atoms of the slab's 296 (Si₂₀₄H₉₂), in a periodic cell of 15.37 by 30.75 Å at 90° (4.73 nm²) that is 22.5 Å high.", "dft": "Plane-wave PAW DFT in our DFT code, with a cutoff of 510 eV (around which the plane waves fade out), the single k-point (0.25, 0.25), Gaussian smearing of 0.02 eV and a dipole correction. Each gas is one molecule in a box, at the same cutoff. Structures were converged on r²SCAN+rVV10's own forces, to 0.03 eV/Å unless a doubt says otherwise, by our optimiser, in which a learned potential only chooses the next point. Each energy is then a single point with a search for lower electronic states, magnetic ones included. The values in HSE06-D3(BJ), rev-vdW-DF2, RPBE and ωB97M-V are such single points on r²SCAN+rVV10's structures, and not those methods' own minima or saddles. RPBE has no dispersion term, so can put a state that dispersion binds, as it does a large adsorbed molecule, far too high.", "search": "Paths were searched with the potential PET-MAD (PET-MAD-S 1.6, learned from r²SCAN without spin), with D3(BJ) added. From 1 choice of reacting atoms it relaxed 95 poses with the bonds half made, tried to climb from 1 of them to saddles, and drove the bonds from 10 other starts, and found 11 paths, repeats included. One of the lowest paths was then tried in DFT. Each saddle has a negative curvature in DFT, and was followed down on both sides. A lower path, or another reaction altogether, may exist.", "zero_point_terms": "They are harmonic, from the vibrations of 9 atoms at and around the reacting bonds, with all the others held. Each is for r²SCAN+rVV10's own states, and needn't suit a method whose value is between others."}, "known_errors": ["This sort of step missed our check against measurements. Against 6 measured barriers to the desorption of H₂ from Si, Ge and diamond, and of HCl and HBr from Ge, with zero-point terms added and the lowest of our mechanisms for each, r²SCAN+rVV10 was off by 0.33 eV on average (15% of their mean size), and too high in 4. On the same structures the error was 0.34 eV (15%) in HSE06-D3(BJ), 0.43 eV (19%) in rev-vdW-DF2, 0.49 eV (21%) in RPBE. Of 8 differences over 0.3 eV between those cases, r²SCAN+rVV10 had the right sign in 8, and was off by 0.63 eV (39%) on average. Most of the references rest on desorption peaks with an assumed prefactor, and are uncertain by about 15%. The largest misses, on diamond, are each for one mechanism. ", "In 94 random steps of this kind, a second search with two to four times the tries found a path more than 0.1 eV lower, or one with no barrier, in 6, where barriers averaged 1.0 eV. Six slower ones hadn't ended, and neither search can find a mechanism that wasn't among its routes.", "On our structures, mostly of non-metals, VASP's single points repeated 133 of r²SCAN+rVV10's barriers to 0.008 eV on average (1% of their mean size), and 159 reaction energies to 0.012 eV (1%). A finer k-mesh moved such values by under 0.01 eV on average (under 1%), and by 0.17 eV at most.", "Energies are electronic ones, extrapolated to no smearing, with no zero-point, thermal or entropy terms and no spin–orbit coupling. They hold for this slab and coverage, and the slab's size wasn't varied for this case."], "reacting_bonds": {"site_and_mechanism": "the two groups join and leave", "bonds_to_form": ["H295–H296"], "bonds_to_break": ["Si23–H295", "Si24–H296"]}, "outcome": "One saddle was found on the path.", "values": [{"quantity": "barrier", "definition": "The energy of the saddle less that of the surface before the step.", "eV": {"r²SCAN+rVV10": 2.35, "HSE06-D3(BJ)": 2.31, "rev-vdW-DF2": 2.1, "RPBE": 2.14, "ωB97M-V": 2.82}, "agreement": "The slab's 4 methods with dispersion span 0.72 eV, or 31% of r²SCAN+rVV10's value.", "zero_point_term_to_add_eV": {"r²SCAN+rVV10": -0.1}}, {"quantity": "reverse barrier", "definition": "The energy of the saddle less that of the path's end.", "eV": {"r²SCAN+rVV10": 0.07, "HSE06-D3(BJ)": 0.04, "rev-vdW-DF2": -0.1, "RPBE": 0.01, "ωB97M-V": 0.17}, "agreement": "The slab's 4 methods with dispersion disagree on the sign, and span 0.27 eV.", "zero_point_term_to_add_eV": {"r²SCAN+rVV10": 0.03}}, {"quantity": "largest rise", "definition": "Each method's own largest rise from one state to a later one, between the reactants and the products, among the states that it calculated. In r²SCAN+rVV10 it's from the surface before the step to the saddle.", "eV": {"r²SCAN+rVV10": 2.35, "HSE06-D3(BJ)": 2.35, "rev-vdW-DF2": 2.26, "RPBE": 2.14, "ωB97M-V": 2.82}, "agreement": "The slab's 4 methods with dispersion span 0.56 eV, or 24% of r²SCAN+rVV10's value.", "zero_point_term_to_add_eV": {"r²SCAN+rVV10": -0.1}}, {"quantity": "reaction energy", "definition": "The energy of the products apart less that of the surface before the step. It's negative where the step releases energy. The surface after is the lowest of 3 relaxed forms.", "eV": {"r²SCAN+rVV10": 2.33, "HSE06-D3(BJ)": 2.35, "rev-vdW-DF2": 2.26, "RPBE": 2.11, "ωB97M-V": 2.73}, "agreement": "The slab's 4 methods with dispersion agree on the sign, and span 0.47 eV, or 20% of r²SCAN+rVV10's value. RPBE, without dispersion, has the same sign as r²SCAN+rVV10.", "zero_point_term_to_add_eV": {"r²SCAN+rVV10": -0.16}}, {"quantity": "reaction energy before anything leaves", "definition": "The energy of the path's end less that of the surface before the step.", "eV": {"r²SCAN+rVV10": 2.28, "HSE06-D3(BJ)": 2.27, "rev-vdW-DF2": 2.2, "RPBE": 2.14, "ωB97M-V": 2.65}, "agreement": "The slab's 4 methods with dispersion agree on the sign, and span 0.45 eV, or 20% of r²SCAN+rVV10's value. RPBE, without dispersion, has the same sign as r²SCAN+rVV10.", "zero_point_term_to_add_eV": {"r²SCAN+rVV10": -0.13}}, {"quantity": "desorption energy of what leaves", "definition": "The energy of the products apart less that of the path's end. It includes the surface's relaxation afterwards, and no barrier to it was searched for.", "eV": {"r²SCAN+rVV10": 0.05, "HSE06-D3(BJ)": 0.08, "rev-vdW-DF2": 0.06, "RPBE": -0.03, "ωB97M-V": 0.08}, "agreement": "The slab's 4 methods with dispersion agree on the sign, and span 0.03 eV.", "zero_point_term_to_add_eV": {"r²SCAN+rVV10": -0.03}}], "rate_constants": {"about": "log₁₀ of rates in s⁻¹ over one saddle at one site, by harmonic transition-state theory. Each takes its method's energies, and r²SCAN+rVV10's quantum vibrations of the atoms that the zero-point terms cover, with those under 50 cm⁻¹ raised to that. The spread is that of the methods with dispersion. It isn't the whole error, since tunnelling, other paths, anharmonic motion and the other atoms' entropy are left out. None is given where a barrier is too low for the theory, or from a molecule that the method binds by under 3kT. They haven't been checked against measurements, and aren't rates of growth or etching.", "tables": [{"of": "From the surface before the step over the saddle.", "rates": [{"celsius": 400, "log10_per_second": {"r²SCAN+rVV10": -3.1, "HSE06-D3(BJ)": -2.9, "rev-vdW-DF2": -1.3, "RPBE": -1.6, "ωB97M-V": -6.7}, "spread_in_decades": 5.4}, {"celsius": 600, "log10_per_second": {"r²SCAN+rVV10": 0.9, "HSE06-D3(BJ)": 1.0, "rev-vdW-DF2": 2.3, "RPBE": 2.0, "ωB97M-V": -1.9}, "spread_in_decades": 4.2}, {"celsius": 800, "log10_per_second": {"r²SCAN+rVV10": 3.4, "HSE06-D3(BJ)": 3.5, "rev-vdW-DF2": 4.5, "RPBE": 4.3, "ωB97M-V": 1.1}, "spread_in_decades": 3.4}, {"celsius": 1000, "log10_per_second": {"r²SCAN+rVV10": 5.1, "HSE06-D3(BJ)": 5.2, "rev-vdW-DF2": 6.1, "RPBE": 5.9, "ωB97M-V": 3.2}, "spread_in_decades": 2.9}]}]}, "states": {"about": "All of these are r²SCAN+rVV10's, unless a key names another method. An atom's number is its place in the cell, and a bonded neighbour is any atom within about 1.3 times the sum of the covalent radii, which at a saddle can be a mere contact. Energies count from the surface before the step, with any arriving gas far away. An imaginary wavenumber is from DFT's curvature along a direction that the optimiser's model gave, so its size is a lower limit. Stiff vibrations are the harmonic ones above 1300 cm⁻¹, of the atoms around the reacting bonds alone. Bader's charges are left out where their basins were doubtful, and on a slab with covalent bonds between like atoms, where their signs can mislead. Löwdin's are on another scale, and are too positive by the electrons that their orbitals miss, as their mean shows. Atoms' moments are Hirshfeld's. A slab's gap and edges are those of the whole thin slab at its k-points, surface states and underside included, so they aren't the material's own. Those points omit Γ, so they can overstate even the slab's gap, and serve only to compare states. Where a molecule has no bound empty level, its LUMO is a state of its box. The dipole is the whole cell's, and is positive where its positive end is on top.", "in_order": [{"state": "the surface before the step", "is": "a minimum", "energy_eV": 0.0, "lengths_Å": {"H295–H296": 3.76, "Si23–H295": 1.49, "Si24–H296": 1.49}, "stiff_vibrations_per_cm": [2155, 2158], "bonded_neighbours_Å": {"Si23": "H295 1.49, Si55 2.38, Si54 2.40, Si27 2.50", "Si24": "H296 1.49, Si55 2.38, Si56 2.40, Si28 2.50", "H295": "Si23 1.49", "H296": "Si24 1.49"}, "loewdin_charges_e": {"Si23": 0.17, "Si24": 0.17, "H295": -0.04, "H296": -0.04, "mean of all atoms": 0.04}, "gap_eV": {"r²SCAN+rVV10": 1.42, "HSE06-D3(BJ)": 1.85}, "band_edges_from_the_vacuum_eV": {"r²SCAN+rVV10": {"highest_filled": -5.29, "lowest_empty": -3.87}, "HSE06-D3(BJ)": {"highest_filled": -5.52, "lowest_empty": -3.67}}, "dipole_e_Å": 0.47}, {"state": "the path's start", "is": "a minimum", "energy_eV": 0.0, "lengths_Å": {"H295–H296": 3.77, "Si23–H295": 1.49, "Si24–H296": 1.49}}, {"state": "the saddle", "is": "a saddle", "energy_eV": 2.35, "lengths_Å": {"H295–H296": 0.79, "Si23–H295": 2.31, "Si24–H296": 2.31}, "angles_deg": {"Si23–H295–H296": 129, "Si24–H296–H295": 130}, "imaginary_wavenumber_per_cm": 303, "stiff_vibrations_per_cm": [3307], "bonded_neighbours_Å": {"Si23": "Si55 2.37, Si54 2.40, Si27 2.51", "Si24": "Si55 2.37, Si56 2.40, Si28 2.51", "H295": "H296 0.79", "H296": "H295 0.79"}, "loewdin_charges_e": {"Si23": 0.04, "Si24": 0.04, "H295": 0.02, "H296": 0.02, "mean of all atoms": 0.04}, "moments_muB": {"cell": 0.0, "Si24": -0.36, "Si23": 0.36}, "gap_eV": {"r²SCAN+rVV10": 1.25, "HSE06-D3(BJ)": 1.59}, "dipole_e_Å": 0.45}, {"state": "the path's end", "is": "a minimum", "energy_eV": 2.28, "lengths_Å": {"H295–H296": 0.74, "Si23–H295": 3.6, "Si24–H296": 3.6}, "stiff_vibrations_per_cm": [4386], "bonded_neighbours_Å": {"Si23": "Si55 2.38, Si54 2.38, Si27 2.50", "Si24": "Si55 2.38, Si56 2.38, Si28 2.50", "H295": "H296 0.74", "H296": "H295 0.74"}, "loewdin_charges_e": {"Si23": 0.03, "Si24": 0.04, "H295": 0.03, "H296": 0.04, "mean of all atoms": 0.04}, "moments_muB": {"cell": 0.0, "Si24": -0.58, "Si23": 0.58}, "gap_eV": {"r²SCAN+rVV10": 1.21, "HSE06-D3(BJ)": 1.56}, "dipole_e_Å": 0.46}, {"state": "the surface after the step", "is": "a minimum", "bonded_neighbours_Å": {"Si23": "Si55 2.37, Si54 2.38, Si27 2.50", "Si24": "Si55 2.37, Si56 2.38, Si28 2.50"}, "loewdin_charges_e": {"Si23": 0.04, "Si24": 0.04, "mean of all atoms": 0.04}, "moments_muB": {"cell": 0.0, "Si24": -0.59, "Si23": 0.59}, "gap_eV": {"r²SCAN+rVV10": 1.2, "HSE06-D3(BJ)": 1.56}, "band_edges_from_the_vacuum_eV": {"r²SCAN+rVV10": {"highest_filled": -5.09, "lowest_empty": -3.89}, "HSE06-D3(BJ)": {"highest_filled": -5.27, "lowest_empty": -3.71}}, "dipole_e_Å": 0.45}, {"state": "the leaving gas", "is": "a molecule of H₂", "lengths_Å": {"H295–H296": 0.74}, "stiff_vibrations_per_cm": [4431], "bonded_neighbours_Å": {"H295": "H296 0.74", "H296": "H295 0.74"}, "loewdin_charges_e": {"H295": 0.04, "H296": 0.04, "mean of all atoms": 0.04}, "homo_lumo_gap_eV": {"r²SCAN+rVV10": 10.91, "HSE06-D3(BJ)": 11.49}}]}, "structures": {"about": "Positions in Å of the reacting groups and the atoms that hold them, with the vacuum along +z. The slab is periodic in its plane, so two bonded atoms may be printed a cell apart. The minima and saddles are r²SCAN+rVV10's.", "the path's start": "Si23 7.71 10.63 13.74; Si24 11.51 10.63 13.74; Si27 7.75 13.13 13.57; Si28 11.47 13.13 13.57; Si54 5.77 9.88 12.56; Si55 9.61 9.85 12.53; Si56 13.45 9.88 12.56; H295 7.73 10.14 15.14; H296 11.49 10.14 15.14", "the saddle": "Si23 7.74 10.65 13.70; Si24 11.48 10.65 13.70; Si27 7.75 13.15 13.55; Si28 11.47 13.15 13.56; Si54 5.77 9.87 12.57; Si55 9.61 9.82 12.50; Si56 13.45 9.87 12.57; H295 9.21 10.40 15.46; H296 10.00 10.40 15.46", "the path's end": "Si23 7.70 10.65 13.69; Si24 11.52 10.65 13.69; Si27 7.75 13.15 13.56; Si28 11.47 13.15 13.56; Si54 5.76 9.87 12.55; Si55 9.61 9.83 12.55; Si56 13.46 9.87 12.55; H295 9.24 11.99 16.66; H296 9.99 11.98 16.67"}, "run_times": ["relaxations with the learned potential PET-MAD and D3(BJ) (296 atoms): 41 s on 8 vCPUs (AMD EPYC).", "search for the step's paths with the learned potential PET-MAD and D3(BJ) (296 atoms): 935 s on 16 vCPUs (Intel Xeon).", "r²SCAN+rVV10 relaxation in our DFT code, with the learned potential PET-MAD choosing the steps, 6 runs (294 to 296 atoms): 157 to 1,521 s each on 16 vCPUs (AMD EPYC, Intel Xeon).", "a run of our DFT code that needed more memory, 9 runs (294 to 296 atoms): 149 to 619 s each on 16 vCPUs (AMD EPYC, Intel Xeon).", "r²SCAN+rVV10 single point in our DFT code, with a search for lower electronic states, 9 runs (294 to 296 atoms): 142 to 919 s each on 32 vCPUs (AMD EPYC, Intel Xeon).", "r²SCAN+rVV10 search for saddles and their ends in our DFT code, with the learned potential PET-MAD choosing the steps (296 atoms): 5,661 s on 16 vCPUs (Intel Xeon).", "r²SCAN+rVV10 single point in our DFT code, with a search for lower electronic states (296 atoms): 444 s on 16 vCPUs (AMD EPYC).", "r²SCAN+rVV10 relaxation of a molecule in our DFT code, with the learned potential PET-MAD choosing the steps (2 atoms): 18 s on 8 vCPUs (AMD EPYC).", "r²SCAN+rVV10 single point of a molecule in our DFT code, with a search for lower electronic states (2 atoms): 24 s on 8 vCPUs (AMD EPYC).", "rev-vdW-DF2 single point of a molecule in our DFT code, with a search for lower electronic states (2 atoms): 14 s on 8 vCPUs (AMD EPYC).", "RPBE single point of a molecule in our DFT code, with a search for lower electronic states (2 atoms): 8 s on 8 vCPUs (AMD EPYC).", "HSE06-D3(BJ) single point of a molecule in our DFT code, with a search for lower electronic states (2 atoms): 15 s on 8 vCPUs (AMD EPYC).", "ωB97M-V single point of a molecule in our DFT code, with a search for lower electronic states (2 atoms): 42 s on 8 vCPUs (AMD EPYC).", "rev-vdW-DF2 single point in our DFT code, with a search for lower electronic states (296 atoms): 239 s on 16 vCPUs (AMD EPYC).", "RPBE single point in our DFT code, with a search for lower electronic states (296 atoms): 182 s on 16 vCPUs (AMD EPYC).", "HSE06-D3(BJ) single point in our DFT code, with a search for lower electronic states (296 atoms): 41 s on one H200.", "ωB97M-V single point in our DFT code, with a search for lower electronic states (296 atoms): 190 s on one H200.", "rev-vdW-DF2 single points on 3 structures in our DFT code, with a search for lower electronic states (296 atoms): 1,538 s on 16 vCPUs (AMD EPYC).", "RPBE single points on 3 structures in our DFT code, with a search for lower electronic states (296 atoms): 1,385 s on 16 vCPUs (AMD EPYC).", "HSE06-D3(BJ) single points on 3 structures in our DFT code, with a search for lower electronic states (296 atoms): 141 s on one H100.", "ωB97M-V single points on 3 structures in our DFT code, with a search for lower electronic states (296 atoms): 799 s on one H200.", "r²SCAN+rVV10 force constants by finite differences in our DFT code, 4 runs (294 to 296 atoms): 1,785 to 9,576 s each on 16 vCPUs (AMD EPYC, Intel Xeon).", "r²SCAN+rVV10 force constants by finite differences in our DFT code (2 atoms): 28 s on 8 vCPUs (AMD EPYC)."]}